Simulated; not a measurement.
{"material": "amorphous Si₇₈P₂₂ oxide", "nominal_atomic_percent": {"O": 67.85, "P": 7.07, "Si": 25.08}, "how_its_cells_were_made": "The learned potential PET-MAD-S 1.6 cooled 6 melts of about 100 atoms (starting temperature 4400 to 4500 K) at 96 to 99 K/ps, with its pressure corrected to DFT's, to 45% of their starting temperature, and then to 300 K in a few ps. VASP, in r²SCAN+rVV10 without spin, then relaxed each glass's atoms and volume at 0 K. Springs kept the hot anions from pairing. So fast a quench leaves more disorder than a real glass has, and the composition may really crystallise or unmix.", "cell": "Number 4 of 6. One cell's values scatter about the glass's.", "atoms_in_the_cell": {"O": 65, "P": 6, "Si": 25}, "structure": {"method": "A learned potential's quench, last relaxed in r²SCAN+rVV10 by our DFT code.", "cubic_cell_side_angstrom": 11.101, "positions_angstrom": {"O": [[0.52, 0.62, 9.57], [1.01, 1.27, 0.93], [1.88, 2.06, 5.62], [3.46, 11.07, 5.4], [2.63, 8.71, 5.9], [10.43, 8.1, 1.21], [0.59, 8.39, 4.48], [5.33, 2.49, 9.02], [2.26, 9.88, 10.24], [5.45, 3.13, 6.5], [8.97, 5.62, 3.88], [8.04, 3.4, 10.36], [6.68, 4.57, 8.34], [1.05, 4.5, 6.91], [3.89, 4.44, 11.07], [10.63, 6.06, 5.54], [1.77, 7.08, 1.06], [3.26, 10.92, 1.27], [3.17, 5.14, 2.45], [10.8, 5.58, 0.15], [5.43, 8.19, 5.38], [0.22, 7.66, 9.96], [8.4, 5.92, 9.61], [0.73, 6.96, 7.53], [8.48, 8.24, 10.8], [5.96, 0.1, 8.06], [9.49, 1.31, 0.09], [9.21, 3.81, 8.09], [7.18, 2.26, 1.37], [0.2, 6.2, 3.0], [3.75, 6.77, 9.92], [4.36, 0.44, 10.13], [6.92, 7.02, 3.64], [7.75, 7.42, 6.02], [7.23, 4.79, 2.35], [9.01, 2.9, 2.95], [8.43, 6.77, 1.67], [1.48, 3.98, 0.99], [7.09, 8.06, 8.55], [8.93, 3.06, 5.61], [0.44, 9.5, 8.27], [11.09, 3.07, 10.24], [8.16, 1.42, 7.53], [6.47, 0.88, 5.59], [3.4, 2.45, 1.61], [9.5, 8.04, 7.85], [10.72, 1.82, 7.06], [6.61, 2.92, 3.98], [4.31, 7.19, 1.44], [1.76, 5.01, 9.69], [1.98, 6.4, 5.48], [10.91, 4.04, 4.17], [4.3, 2.16, 4.41], [2.56, 10.75, 7.85], [8.36, 9.36, 2.01], [7.9, 9.97, 6.81], [4.06, 4.63, 8.36], [4.68, 9.09, 10.88], [7.02, 0.91, 10.3], [2.17, 0.97, 3.31], [2.85, 7.6, 3.56], [0.87, 10.79, 5.91], [10.65, 1.44, 4.48], [6.22, 6.93, 10.77], [6.03, 5.63, 5.56]], "P": [[0.86, 5.86, 6.46], [10.56, 5.54, 4.05], [7.83, 6.08, 2.91], [6.34, 7.05, 5.33], [1.91, 7.87, 4.79], [8.9, 8.29, 1.2]], "Si": [[11.07, 1.54, 10.8], [0.3, 7.08, 0.36], [1.44, 10.51, 9.01], [0.48, 1.25, 5.81], [3.66, 10.33, 10.92], [2.43, 1.13, 1.73], [2.94, 6.73, 2.16], [9.27, 2.53, 7.11], [9.84, 2.8, 4.3], [2.97, 1.33, 4.66], [7.52, 7.25, 9.88], [4.72, 7.49, 11.01], [7.98, 1.95, 11.07], [5.36, 3.73, 7.99], [7.45, 3.15, 2.67], [8.04, 8.42, 7.27], [3.06, 3.99, 1.3], [8.09, 4.41, 9.11], [7.12, 0.29, 6.96], [5.72, 2.27, 5.17], [3.38, 5.2, 9.71], [0.7, 4.41, 10.76], [10.99, 8.02, 8.44], [5.68, 0.97, 9.39], [2.38, 10.29, 6.3]]}}, "density": {"method": "The volume that VASP's r²SCAN+rVV10 gave after the learned potential's quench.", "known_error": "It was 4% from the measured density (root mean square) in 45 oxide glasses and dense films.", "g_per_cm3": 2.34}, "thermal_conductivity": {"method": "Calculated by the harmonic theory of Allen and Feldman, in r²SCAN+rVV10 without spin, by our plane-wave PAW DFT code. That relaxed the cell's atoms again at its volume, to 0.003 eV/Å, and found its force constants by perturbation theory, at 500 eV and Γ. They were interpolated to 4×4×4 wavevectors, with the long-ranged forces of the Born charges. A mode's diffusivity sums its couplings to the others by the heat flux, and we gave that sum's delta function a Gaussian's standard deviation of 1.6 meV, which is four spacings of the lower half of the modes. The modes have Bose–Einstein statistics, and the structure is frozen at every temperature. Anharmonicity, the long free paths of sound waves, any electrons' heat and a film's interfaces are left out.", "known_error": "It usually reads low, and it failed its check on films. For about 55 bulk oxide glasses at room temperature, it gave a median 0.8 of the measured value, and 0.65 to 1.1 for eight in ten. About a quarter of those were measured as diffusivities, which we multiplied by our own heat capacities. For 19 oxide and nitride films the median was 0.8 too, but that range was 0.5 to 1.6, and it predicted the changes between one laboratory's films no better than assuming none. In–Zn and In–Ga–Zn oxides read 0.45 to 0.75, and no oxide of Hf or Zr could be checked. Other temperatures are nearly unchecked, and the cold values can be much lower still, as Si₃N₄'s was at 100 K.", "at_300_k_w_per_m_k": 0.823, "along_x_y_and_z_at_300_k_w_per_m_k": [0.751, 0.817, 0.902], "by_temperature_w_per_m_k": {"100 K": 0.402, "150 K": 0.563, "200 K": 0.676, "250 K": 0.76, "300 K": 0.823, "400 K": 0.912, "500 K": 0.968, "600 K": 1.01}}, "dielectric_response": {"method": "Perturbation theory in r²SCAN+rVV10 by our DFT code, on a shifted 2×2×2 mesh, with the ions' part from the harmonic modes at Γ. One soft mode can dominate that part in a cell.", "known_error": "These weren't themselves checked against measurements. In 356 oxide cells both constants were a median 2% above those of a method in VASP, whose static constant erred by about 25% against measured oxides. That one was 1.6 to 1.8 times too high for five of nine films with much La or Zr, and only 0.4 to 0.6 of the four highest measured constants, those of Nb₂O₅, SrTa₂O₆, LaLuO₃ and a bismuth borate.", "electronic_dielectric_constant": 2.21, "static_dielectric_constant": 4.16, "mean_born_charges_e": {"O": -1.56, "P": 3.34, "Si": 3.25}}, "run_times": ["r²SCAN+rVV10 relaxation, perturbation theory with a field and Allen–Feldman sums in our DFT code (96 atoms): 343 s on 16 vCPUs (AMD EPYC)."]}